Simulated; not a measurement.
{"formula": "CsLuNb6Cl18", "space_group": "P-31c", "property": "orbital make-up of the electronic states", "method": {"name": "r²SCAN, with Löwdin's projections of the states", "program": "our DFT code", "known_error": "In our tests on 61 crystals, our DFT code and VASP agreed within 0.05 eV on a centre and 1 point on a share nine times in ten, but another choice of orbitals often changes a share by 10 to 60% of itself, and typically moves a centre by 0.1 eV, or by 0.3 for an early metal's d and 0.7 for a metal's p."}, "notes": ["Our DFT code projects the states on free atoms' orbitals, made orthogonal by Löwdin's method, and our own script averages over energy, so counts and shares are approximate.", "A shell's centre is the mean energy of the middle 80% of its filled states, over all its element's atoms, and its marks are the means around their 10% and 90% points. Its count includes its share of the bonds, so a formally empty shell has one too.", "Energies are from the valence-band top, and states are counted down to −12 eV, or −17 for Cs 5p, Lu 5d, Nb 4d and Cl 3p. A shell may have gaps between its marks, so its centre is a mean and needn't be a level. Weight in a distant band can pull a mark far out, and the centre too.", "The shares of the highest filled and the lowest empty state are means over any states that are degenerate with them. Those within 0.3 eV can differ, since a flatter band nearby can outweigh that state.", "The rest of the states lies in shells that aren't named, such as most elements' outer s, or in no orbital, as between the atoms. Most metals' empty p shells aren't projected on, so their neighbours' counts and shares take in part of that weight.", "The empty d shell of Cs isn't projected on, so the other atoms' shares take in part of that weight.", "The d shell of Lu is wide enough to take in part of the neighbours' states, so its weight in the filled states can be too high.", "r²SCAN puts Lu's filled 4f levels too high, so their centre is too shallow.", "These states are calculated without spin–orbit coupling, which would split Cs 5p and Lu 4f."], "values": {"filled_shells": {"Cs 5p": {"electrons_per_atom": 6.0, "centre_eV": -8.91, "lower_mark_eV": -8.9, "upper_mark_eV": -8.9}, "Lu 5d": {"electrons_per_atom": 1.6, "centre_eV": null, "lower_mark_eV": null, "upper_mark_eV": -3.3}, "Lu 4f": {"electrons_per_atom": 14.0, "centre_eV": -5.5, "lower_mark_eV": -5.6, "upper_mark_eV": -5.4}, "Nb 4d": {"electrons_per_atom": 3.8, "centre_eV": -3.25, "lower_mark_eV": -7.1, "upper_mark_eV": -1.0}, "Cl 3p": {"electrons_per_atom": 5.4, "centre_eV": -4.49, "lower_mark_eV": -6.1, "upper_mark_eV": -3.0}}, "shares_within_0.3_eV_of_the_valence_band_top_percent": {"Nb 4d": 61, "Cl 3p": 34, "the rest": 5}, "shares_within_0.3_eV_of_the_conduction_band_bottom_percent": {"Nb 4d": 81, "Cl 3p": 16, "the rest": 3}, "shares_of_the_highest_filled_state_percent": {"Nb 4d": 60, "Cl 3p": 35, "the rest": 5}, "shares_of_the_lowest_empty_state_percent": {"Nb 4d": 80, "Cl 3p": 14, "the rest": 6}}, "structure": {"cell": {"a": 9.301, "c": 17.317}, "sites": [["Cs", "2c", "1/3", "2/3", 0.25], ["Lu", "2d", "2/3", "1/3", 0.25], ["Nb", "12i", 0.0424, 0.198, 0.9316], ["Cl", "12i", 0.0492, 0.2354, 0.1609], ["Cl", "12i", 0.0922, 0.4515, 0.8372], ["Cl", "12i", 0.1373, 0.4181, 0.4988]], "relaxed_in": "r²SCAN", "starting_structure": "a measured one from the Crystallography Open Database"}, "ground_state": {"method": "r²SCAN", "program": "our DFT code", "energy_above_hull_meV_per_atom": 0, "magnetic_order": "none"}, "notes_on_the_results": {"notes": ["Part of Lu 5d lies far down, among the s bands, which pull its lower mark down to −16.1 eV, and can pull its centre too, which comes out at −6.34 eV, so neither is given as a value.", "The highest energy at which Cs 5p holds most of the states is −8.89 eV, and the next band begins 2.15 eV above that.", "The remaining notes are on the crystal's structure and ground state.", "At its size, the gap in r²SCAN is typically 20 to 40% too narrow, by our tests, and can be under half the real one."]}, "run_times": {"this_property": ["Our DFT code, r²SCAN single point with density of states (52 atoms, 3×3×3 k-mesh, 196-point k-mesh for the density of states): 1.8 min on 16 vCPUs (AMD EPYC)."]}}